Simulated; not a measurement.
{"subject": "Diffusion of Ru along the Σ13 (431)[-111] symmetric tilt boundary of Mo (bcc)", "series": ["Solutes and the host's own atoms diffusing along the Σ13 (431)[-111] symmetric tilt boundary of Mo (bcc), in which the moving element changes", "Diffusion of Ru along grain boundaries of Mo (bcc), in which the boundary changes", "Diffusion of Ru along the Σ13 (431)[-111] symmetric tilt boundary of metals, in which the host changes"], "method": "Plane-wave PAW r²SCAN, at a cutoff of 450 eV, with no spin–orbit coupling, zero-point energy, tunnelling or entropy. The periodic cell has 160 sites and one defect, 10.3 Å from its images. Its size is fixed, as are the atoms at its second boundary, 12.6 Å away. The perfect crystal's cell has 128 sites, and meshes that are about as dense. A learned potential proposed the defect's forms and the hops between them, some of several atoms at once, within about 4.5 Å of the boundary. An optimiser of ours then relaxed on r²SCAN's forces the forms that might be lowest, and the forms and saddles of the lowest routes, aiming at 0.03 eV/Å, on 4 k-points and with a Gaussian smearing of 0.25 eV. Those runs had no spin. It passed by those of the host's hops that the potential, corrected by the case's DFT results, put about 0.3 eV or more under their route's top. Hops in which atoms pass from site to site in a ring round the cell were left out. Each relaxed hop was traced from end to end, in steps that move no atom by more than about 1 Å, so a short one may have no points but its ends and its top. No frequencies were calculated. Each energy is a single point on 24 k-points, with a search for lower electronic states, extrapolated from a smearing of 0.15 eV. There the program solves a few k-points and interpolates to the rest, and the search's trials take a coarser mesh. The other methods are such single points on r²SCAN's deciding structures, on 24 k-points, scaled to their own volume of Mo: PBEsol (360 eV, lengths × 0.9932) and RPBE (360 eV, lengths × 1.008). Lengths, charges and moments are r²SCAN's. A route is a chain of hops that carries Ru on without end, at least partly along the named direction, and its migration barrier is its highest point over that defect's lowest form. A guest and its vacancy or extra atom travel together, within about half the cell's width, so routes on which they part are left out. Each activation energy counts from the lowest state in its own cell, so where the boundary binds the mover it can have a higher one than the crystal and still carry more. An activation energy adds the cost of forming that defect from the lowest state of Ru in the same cell, with the host's atoms taken from or given to the perfect crystal.", "known_errors": "In random cases without a gap, a second search, twice as hard and on another potential, changed the easiest direction's value by 0.03 eV on average (2% of the mean value), and by over 0.1 eV in 4 of 32, and the other direction's by 0.02 eV on average (1% of the mean value), and by over 0.1 eV in 3 of 32. In tests, mostly of metals' grain boundaries, a new search in a cell of about twice the area changed the easiest direction's value by 0.15 eV on average (8% of the mean value), and by over 0.1 eV in 7 of 12, and the other direction's by 0.13 eV on average (6% of the mean value), and by over 0.1 eV in 3 of 11. One ordered boundary or interface at 0 K isn't a real one, which is more disordered and has many routes.", "lab_check": "This sort missed its lab check, of activation energies in metals. Differences between guests in one metal were off by 0.41 eV, or 148% of their measured size. Differences between metals' self-diffusion were off by 0.50 eV, or 54% of their measured size. Most guests' measurements are of the triple product, which includes segregation, and were compared with the route's top over the guest in the perfect crystal. The median of three of our higher-energy boundaries stood for a polycrystal. Each was taken in its easiest direction, though a real polycrystal needs the harder ones too.", "clean_boundary": {"method": "r²SCAN", "crystal": "bcc", "sigma": 13, "disorientation_deg": 27.8, "energy_J_m2": 1.931, "excess_volume_A": 0.25, "work_of_separation_J_m2": 4.53, "roomiest_hole_radius_A": 2.06, "roomiest_hole_radius_in_the_bulk_A": 1.76, "repeat_in_coincidence_cells": 1, "found_by": "A search of 2,399 trials on interatomic potentials, ranked by the learned PET-MAD, varied the grains' slide, the boundary's number of atoms and its repeat, at the crystal's composition. r²SCAN relaxed the lowest candidates, and this is the lowest of those that ended soundly, or the simplest that ties with it."}, "in_the_perfect_crystal": [{"defect": "Ru on a site", "searched": {"PET-MAD": {"starts": 5, "forms": 1}, "r²SCAN": {"forms": 1}}, "forms": [{"form": "A", "Ru": {"neighbours_A": {"Mo": [2.74, 2.74, 2.74, 2.74, 2.74, 2.74, 2.74, 2.75, 3.12, 3.12, 3.12, 3.12, 3.12, 3.12]}, "next_atom_beyond_those_A": 4.45, "Voronoi_volume_A3": 15.7, "from_the_nearest_Mo_site_A": 0.0, "Bader_charge_e": -0.86}, "over_the_lowest_form_eV": {"r²SCAN": 0.0}}], "lowest_form_over_the_lowest_state_of_Ru_here_eV": {"r²SCAN": 0.0, "PBEsol": 0.0, "RPBE": 0.0}}, {"defect": "Ru in place of Mo, with one Mo vacancy", "searched": {"PET-MAD": {"starts": 25, "forms": 5, "paths": 10}, "r²SCAN": {"forms": 2, "paths": 2, "further_tops_looked_at": 1}}, "forms": [{"form": "A", "Ru": {"neighbours_A": {"Mo": [2.69, 2.71, 2.72, 2.72, 2.73, 2.73, 2.73, 3.11, 3.12, 3.12, 3.13, 3.13, 3.13]}, "next_atom_beyond_those_A": 4.44, "Voronoi_volume_A3": 17.0, "from_the_nearest_Mo_site_A": 0.01, "Bader_charge_e": -0.82}, "emptiest_Mo_site_before_it_was_emptied": {"neighbours_A": {"Mo": [2.73, 2.73, 2.73, 2.73, 2.73, 2.73, 2.73, 2.73, 3.15, 3.15, 3.15, 3.15, 3.15, 3.15]}, "next_atom_beyond_those_A": 4.46, "Voronoi_volume_A3": 15.6}, "nearest_atom_to_that_site_now_A": 2.69, "Ru_to_that_A": 2.74, "over_the_lowest_form_eV": {"r²SCAN": 0.0}}, {"form": "B", "Ru": {"neighbours_A": {"Mo": [2.69, 2.69, 2.7, 2.7, 2.77, 2.77, 2.77, 2.77, 3.12, 3.12, 3.12, 3.12, 3.18]}, "next_atom_beyond_those_A": 4.39, "Voronoi_volume_A3": 15.9, "from_the_nearest_Mo_site_A": 0.05, "Bader_charge_e": -0.93}, "emptiest_Mo_site_before_it_was_emptied": {"neighbours_A": {"Mo": [2.73, 2.73, 2.73, 2.73, 2.73, 2.73, 2.73, 2.73, 3.15, 3.15, 3.15, 3.15, 3.15, 3.15]}, "next_atom_beyond_those_A": 4.46, "Voronoi_volume_A3": 15.6}, "nearest_atom_to_that_site_now_A": 2.7, "Ru_to_that_A": 3.1, "over_the_lowest_form_eV": {"r²SCAN": 0.2}}], "lowest_form_over_the_lowest_state_of_Ru_here_eV": {"r²SCAN": 2.68, "PBEsol": 2.62, "RPBE": 2.41}, "main_hops": [{"hop": 1, "between_forms": ["A", "A"], "atoms_that_move_A": [["Ru", 2.75]], "Ru_at_the_top": {"neighbours_A": {"Mo": [2.65, 2.65, 2.65, 2.65, 2.65, 2.65]}, "next_atom_beyond_those_A": 3.34, "Voronoi_volume_A3": 19.0, "Bader_charge_e": -0.61}, "top_over_its_two_ends_eV": {"r²SCAN": [1.16, 1.16]}, "top_over_the_lowest_form_eV": {"r²SCAN": 1.16}}, {"hop": 2, "between_forms": ["A", "B"], "atoms_that_move_A": [["Mo", 2.67]], "Mo_at_the_top": {"neighbours_A": {"Mo": [2.62, 2.63, 2.68, 2.69, 2.72], "Ru": [2.64]}, "next_atom_beyond_those_A": 3.24, "Voronoi_volume_A3": 19.2, "Bader_charge_e": 0.22}, "top_over_its_two_ends_eV": {"r²SCAN": [1.24, 1.05]}, "top_over_the_lowest_form_eV": {"r²SCAN": 1.24}}], "lowest_route_in_any_direction": {"hops_in_a_repeat": 5, "repeat_A": 2.74, "highest_hop": 2, "migration_barrier_eV": {"r²SCAN": 1.24, "PBEsol": 1.13, "RPBE": 1.09}}}, {"defect": "Ru as an interstitial, or on a site beside an interstitial Mo atom", "not_calculated": "The learned potential put this defect's forms, and any routes that it found, over 1 eV above another's."}], "at_the_boundary": [{"defect": "Ru on a site", "searched": {"PET-MAD": {"starts": 23, "forms": 7}, "r²SCAN": {"forms": 1}}, "forms": [{"form": "A", "Ru": {"height_A": 0.62, "neighbours_A": {"Mo": [2.47, 2.52, 2.66, 2.67, 2.74, 2.76, 2.86, 2.96, 2.97, 3.07, 3.13, 3.21]}, "next_atom_beyond_those_A": 4.17, "Voronoi_volume_A3": 15.4, "from_the_nearest_Mo_site_A": 0.02, "Bader_charge_e": -1.0}, "over_the_lowest_form_eV": {"r²SCAN": 0.0}}], "lowest_form_over_the_lowest_state_of_Ru_here_eV": {"r²SCAN": 0.0, "PBEsol": 0.0, "RPBE": 0.0}}, {"defect": "Ru in place of Mo, with one Mo vacancy", "searched": {"PET-MAD": {"starts": 281, "forms": 260, "paths": 456}, "r²SCAN": {"forms": 28, "paths": 24, "further_tops_looked_at": 17}}, "forms": [{"form": "A", "Ru": {"height_A": 0.66, "neighbours_A": {"Mo": [2.44, 2.45, 2.63, 2.64, 2.71, 2.85, 2.89, 2.95, 3.02]}, "next_atom_beyond_those_A": 3.07, "Voronoi_volume_A3": 15.8, "from_the_nearest_Mo_site_A": 0.06, "Bader_charge_e": -0.97}, "emptiest_Mo_site_before_it_was_emptied": {"height_A": 0.62, "neighbours_A": {"Mo": [2.49, 2.53, 2.67, 2.68, 2.73, 2.73, 2.86, 2.99, 3.01, 3.09, 3.14, 3.23]}, "next_atom_beyond_those_A": 4.17, "Voronoi_volume_A3": 15.5}, "nearest_atom_to_that_site_now_A": 2.12, "Ru_to_that_A": 2.77, "over_the_lowest_form_eV": {"r²SCAN": 0.0}}, {"form": "B", "Ru": {"height_A": 0.6, "neighbours_A": {"Mo": [2.38, 2.51, 2.62, 2.66, 2.76, 2.9, 2.93, 2.94, 2.98]}, "next_atom_beyond_those_A": 3.12, "Voronoi_volume_A3": 16.0, "from_the_nearest_Mo_site_A": 0.09, "Bader_charge_e": -0.97}, "emptiest_Mo_site_before_it_was_emptied": {"height_A": 0.62, "neighbours_A": {"Mo": [2.49, 2.53, 2.67, 2.68, 2.73, 2.73, 2.86, 2.99, 3.01, 3.09, 3.14, 3.23]}, "next_atom_beyond_those_A": 4.17, "Voronoi_volume_A3": 15.5}, "nearest_atom_to_that_site_now_A": 2.23, "Ru_to_that_A": 2.65, "over_the_lowest_form_eV": {"r²SCAN": 0.08}}, {"form": "C", "Ru": {"height_A": 0.61, "neighbours_A": {"Mo": [2.48, 2.51, 2.64, 2.67, 2.75, 2.76, 2.78, 2.94, 2.97, 3.03, 3.06, 3.2]}, "next_atom_beyond_those_A": 4.11, "Voronoi_volume_A3": 15.1, "from_the_nearest_Mo_site_A": 0.05, "Bader_charge_e": -0.99}, "emptiest_Mo_site_before_it_was_emptied": {"height_A": 0.62, "neighbours_A": {"Mo": [2.49, 2.53, 2.67, 2.68, 2.73, 2.73, 2.86, 2.99, 3.01, 3.09, 3.14, 3.23]}, "next_atom_beyond_those_A": 4.17, "Voronoi_volume_A3": 15.5}, "nearest_atom_to_that_site_now_A": 2.19, "Ru_to_that_A": 4.86, "over_the_lowest_form_eV": {"r²SCAN": 0.31}}, {"form": "D", "Ru": {"height_A": 0.62, "neighbours_A": {"Mo": [2.48, 2.53, 2.63, 2.72, 2.73, 2.76, 2.81, 2.95, 2.97, 3.06, 3.07, 3.17]}, "next_atom_beyond_those_A": 4.16, "Voronoi_volume_A3": 15.2, "from_the_nearest_Mo_site_A": 0.03, "Bader_charge_e": -0.98}, "emptiest_Mo_site_before_it_was_emptied": {"height_A": 0.62, "neighbours_A": {"Mo": [2.49, 2.53, 2.67, 2.68, 2.73, 2.73, 2.86, 2.99, 3.01, 3.09, 3.14, 3.23]}, "next_atom_beyond_those_A": 4.17, "Voronoi_volume_A3": 15.5}, "nearest_atom_to_that_site_now_A": 2.18, "Ru_to_that_A": 5.29, "over_the_lowest_form_eV": {"r²SCAN": 0.38}}, {"form": "E", "Ru": {"height_A": 1.81, "neighbours_A": {"Mo": [2.38, 2.57, 2.61, 2.62, 2.77, 2.98, 2.98, 2.98, 3.05]}, "next_atom_beyond_those_A": 3.32, "Voronoi_volume_A3": 17.3, "from_the_nearest_Mo_site_A": 0.16, "Bader_charge_e": -0.81}, "emptiest_Mo_site_before_it_was_emptied": {"height_A": 1.72, "neighbours_A": {"Mo": [2.49, 2.66, 2.69, 2.73, 2.73, 2.73, 2.87, 3.01, 3.09, 3.14, 3.17]}, "next_atom_beyond_those_A": 3.35, "Voronoi_volume_A3": 16.4}, "nearest_atom_to_that_site_now_A": 2.03, "Ru_to_that_A": 2.65, "over_the_lowest_form_eV": {"r²SCAN": 0.55}}, {"form": "F", "Ru": {"height_A": 2.33, "neighbours_A": {"Mo": [2.55, 2.68, 2.7, 2.72, 2.73, 2.79, 2.79, 3.05, 3.07, 3.1, 3.21, 3.26]}, "next_atom_beyond_those_A": 3.77, "Voronoi_volume_A3": 17.3, "from_the_nearest_Mo_site_A": 0.12, "Bader_charge_e": -0.78}, "emptiest_Mo_site_before_it_was_emptied": {"height_A": 1.72, "neighbours_A": {"Mo": [2.49, 2.66, 2.69, 2.73, 2.73, 2.73, 2.87, 3.01, 3.09, 3.14, 3.17]}, "next_atom_beyond_those_A": 3.35, "Voronoi_volume_A3": 16.4}, "nearest_atom_to_that_site_now_A": 2.05, "Ru_to_that_A": 2.68, "over_the_lowest_form_eV": {"r²SCAN": 0.87}}, {"form": "G", "Ru": {"height_A": 1.76, "neighbours_A": {"Mo": [2.44, 2.61, 2.7, 2.72, 2.74, 2.77, 3.04, 3.06, 3.12, 3.18]}, "next_atom_beyond_those_A": 3.55, "Voronoi_volume_A3": 17.9, "from_the_nearest_Mo_site_A": 0.13, "Bader_charge_e": -0.8}, "emptiest_Mo_site_before_it_was_emptied": {"height_A": 2.33, "neighbours_A": {"Mo": [2.53, 2.69, 2.69, 2.72, 2.73, 2.73, 2.78, 3.01, 3.09, 3.13, 3.14, 3.19, 3.28]}, "next_atom_beyond_those_A": 3.98, "Voronoi_volume_A3": 16.2}, "nearest_atom_to_that_site_now_A": 2.19, "Ru_to_that_A": 2.61, "over_the_lowest_form_eV": {"r²SCAN": 1.22}}], "lowest_form_over_the_lowest_state_of_Ru_here_eV": {"r²SCAN": 1.44, "PBEsol": 1.41, "RPBE": 1.32}, "main_hops": [{"hop": 1, "between_forms": ["A", "B"], "atoms_that_move_A": [["Ru", 2.69]], "Ru_at_the_top": {"height_A": 0.57, "neighbours_A": {"Mo": [2.4, 2.53, 2.54, 2.62, 2.72, 2.78, 2.99, 3.05]}, "next_atom_beyond_those_A": 3.51, "Voronoi_volume_A3": 17.1, "Bader_charge_e": -0.86}, "top_over_its_two_ends_eV": {"r²SCAN": [1.06, 0.98]}, "top_over_the_lowest_form_eV": {"r²SCAN": 1.06}}, {"hop": 2, "between_forms": ["one that isn't listed", "C"], "atoms_that_move_A": [["Mo", 2.57]], "Mo_at_the_top": {"height_A": 0.58, "neighbours_A": {"Mo": [2.48, 2.52, 2.58, 2.62, 2.73, 2.79, 2.99]}, "next_atom_beyond_those_A": 3.26, "Voronoi_volume_A3": 17.6, "Bader_charge_e": -0.16}, "top_over_the_lowest_form_eV": {"r²SCAN": 1.28}}, {"hop": 3, "between_forms": ["C", "D"], "atoms_that_move_A": [["Mo", 2.55]], "Mo_at_the_top": {"height_A": 0.56, "neighbours_A": {"Mo": [2.48, 2.53, 2.58, 2.59, 2.74, 2.77, 3.02]}, "next_atom_beyond_those_A": 3.31, "Voronoi_volume_A3": 17.6, "Bader_charge_e": -0.16}, "top_over_its_two_ends_eV": {"r²SCAN": [1.01, 0.95]}, "top_over_the_lowest_form_eV": {"r²SCAN": 1.32}}, {"hop": 4, "between_forms": ["F", "G"], "atoms_that_move_A": [["Ru", 2.61]], "Ru_at_the_top": {"height_A": 1.58, "neighbours_A": {"Mo": [2.49, 2.56, 2.71, 2.74, 2.82, 2.98, 3.04, 3.06, 3.12]}, "next_atom_beyond_those_A": 3.3, "Voronoi_volume_A3": 18.2, "Bader_charge_e": -0.71}, "top_over_its_two_ends_eV": {"r²SCAN": [0.53, 0.18]}, "top_over_the_lowest_form_eV": {"r²SCAN": 1.41}}, {"hop": 5, "between_forms": ["one that isn't listed", "one that isn't listed"], "atoms_that_move_A": [["Mo", 2.43]], "Mo_at_the_top": {"height_A": 0.67, "neighbours_A": {"Ru": [2.52], "Mo": [2.52, 2.53, 2.57, 2.79, 2.85, 2.9]}, "next_atom_beyond_those_A": 3.24, "Voronoi_volume_A3": 17.5, "Bader_charge_e": -0.02}, "top_over_the_lowest_form_eV": {"r²SCAN": 1.43}}, {"hop": 6, "between_forms": ["G", "E"], "atoms_that_move_A": [["Mo", 2.65]], "Mo_at_the_top": {"height_A": 1.38, "neighbours_A": {"Mo": [2.51, 2.55, 2.7, 2.73, 2.91, 3.13, 3.15], "Ru": [2.57]}, "next_atom_beyond_those_A": 3.18, "Voronoi_volume_A3": 18.3, "Bader_charge_e": 0.15}, "top_over_its_two_ends_eV": {"r²SCAN": [0.32, 0.99]}, "top_over_the_lowest_form_eV": {"r²SCAN": 1.55}}], "lowest_route_along_[-111]": {"hops_in_a_repeat": 9, "repeat_A": {"[-111]": 2.73, "[2-57]": 0.0}, "highest_hop": 3, "migration_barrier_eV": {"r²SCAN": 1.32, "PBEsol": 1.28, "RPBE": 1.23}}, "lowest_route_along_[2-57]": {"hops_in_a_repeat": 38, "repeat_A": {"[-111]": 11.83, "[2-57]": 9.28}, "highest_hop": 6, "migration_barrier_eV": {"r²SCAN": 1.55, "PBEsol": 1.42, "RPBE": 1.35}}}, {"defect": "Ru as an interstitial, or on a site beside an interstitial Mo atom", "searched": {"PET-MAD": {"starts": 191, "forms": 56, "paths": 1694}, "r²SCAN": {"forms": 11, "paths": 10, "further_tops_looked_at": 31}}, "forms": [{"form": "A", "Ru": {"height_A": 0.54, "neighbours_A": {"Mo": [2.29, 2.41, 2.44, 2.69, 2.7, 2.72, 2.72, 2.73, 2.91, 3.05]}, "next_atom_beyond_those_A": 3.73, "Voronoi_volume_A3": 14.1, "from_the_nearest_Mo_site_A": 1.63, "Bader_charge_e": -0.95}, "over_the_lowest_form_eV": {"r²SCAN": 0.0}}, {"form": "B", "Ru": {"height_A": 1.13, "neighbours_A": {"Mo": [2.63, 2.68, 2.69, 2.72, 2.78, 2.84, 2.88, 2.91, 3.03, 3.04, 3.12, 3.3]}, "next_atom_beyond_those_A": 3.34, "Voronoi_volume_A3": 17.0, "from_the_nearest_Mo_site_A": 0.27, "Bader_charge_e": -0.69}, "Mo_atom_farthest_off_a_site": {"height_A": 0.43, "neighbours_A": {"Mo": [2.33, 2.42, 2.55, 2.65, 2.67, 2.69, 2.76], "Ru": [2.63]}, "next_atom_beyond_those_A": 3.03, "Voronoi_volume_A3": 14.4, "from_the_nearest_Mo_site_A": 1.6}, "Ru_to_that_A": 2.63, "host_atoms_well_off_their_sites": 1, "over_the_lowest_form_eV": {"r²SCAN": 0.98}}], "lowest_form_over_the_lowest_state_of_Ru_here_eV": {"r²SCAN": 1.6, "PBEsol": 1.57, "RPBE": 1.48}, "main_hops": [{"hop": 1, "between_forms": ["A", "A"], "atoms_that_move_A": [["Ru", 2.73]], "Ru_at_the_top": {"height_A": 0.57, "neighbours_A": {"Mo": [2.3, 2.33, 2.46, 2.54, 2.6, 2.68, 2.84]}, "next_atom_beyond_those_A": 3.1, "Voronoi_volume_A3": 14.5, "Bader_charge_e": -0.89}, "top_over_its_two_ends_eV": {"r²SCAN": [1.35, 1.35]}, "top_over_the_lowest_form_eV": {"r²SCAN": 1.35}}, {"hop": 2, "between_forms": ["A", "B"], "atoms_that_move_A": [["Mo", 2.78], ["Ru", 1.87], ["Mo", 1.79]], "Ru_at_the_top": {"height_A": 0.14, "neighbours_A": {"Mo": [2.58, 2.68, 2.69, 2.72, 2.83, 2.87, 2.89, 2.95, 3.0, 3.21, 3.24, 3.26, 3.3]}, "next_atom_beyond_those_A": 3.83, "Voronoi_volume_A3": 17.2, "Bader_charge_e": -0.71}, "top_over_its_two_ends_eV": {"r²SCAN": [1.84, 0.86]}, "top_over_the_lowest_form_eV": {"r²SCAN": 1.84}}], "lowest_route_along_[-111]": {"hops_in_a_repeat": 1, "repeat_A": {"[-111]": 2.73, "[2-57]": 0.0}, "highest_hop": 1, "migration_barrier_eV": {"r²SCAN": 1.35, "PBEsol": 1.36, "RPBE": 1.27}}, "lowest_route_along_[2-57]": {"hops_in_a_repeat": 14, "repeat_A": {"[-111]": 0.91, "[2-57]": 9.28}, "highest_hop": 2, "migration_barrier_eV": {"r²SCAN": 1.84, "PBEsol": 1.76, "RPBE": 1.66}}}], "result": {"in the perfect crystal": {"carried_in_r²SCAN_by": "Ru in place of Mo, with one Mo vacancy", "activation_energy_eV": {"r²SCAN": 3.93, "PBEsol": 3.76, "RPBE": 3.5}}, "along [-111]": {"carried_in_r²SCAN_by": "Ru in place of Mo, with one Mo vacancy", "activation_energy_eV": {"r²SCAN": 2.76, "PBEsol": 2.69, "RPBE": 2.55}}, "along [2-57]": {"carried_in_r²SCAN_by": "Ru in place of Mo, with one Mo vacancy", "activation_energy_eV": {"r²SCAN": 2.99, "PBEsol": 2.82, "RPBE": 2.67}}, "segregation_energy_eV_negative_if_bound": {"r²SCAN": -0.89, "PBEsol": -0.83, "RPBE": -0.81}, "easiest_top_over_the_lowest_state_in_the_perfect_crystal_eV": {"r²SCAN": 1.87, "PBEsol": 1.85, "RPBE": 1.74}, "easiest_direction_less_the_perfect_crystal_eV": {"r²SCAN": -1.16, "PBEsol": -1.07, "RPBE": -0.95}, "agreement": "The methods agree on the sign. In r²SCAN, PBEsol and RPBE the activation energy is lower along the boundary. They span 0.21 eV, or 18% of the largest.", "with_the_segregation_energy_counted": {"about": "That difference plus the segregation energy is the change in the activation energy of the flux of Ru, while it's dilute and in equilibrium with the perfect crystal. A strongly bound one soon fills its sites, and then gains less.", "easiest_direction_less_the_perfect_crystal_eV": {"r²SCAN": -2.05, "PBEsol": -1.9, "RPBE": -1.76}, "agreement": "The methods agree on the sign. In r²SCAN, PBEsol and RPBE that flux has a lower activation energy along the boundary. They span 0.29 eV, or 14% of the largest."}, "log10_rates": {"about": "The common logarithm of (kT/h) exp(−E/kT), per second, with that activation energy as E. The prefactor is assumed, and entropies and correlation are left out, so it may be off by a few powers of ten.", "at_100_C": {"easiest direction": {"r²SCAN": -24.4, "PBEsol": -23.4, "RPBE": -21.5, "spread": 2.9}, "perfect crystal": {"r²SCAN": -40.2, "PBEsol": -37.9, "RPBE": -34.4, "spread": 5.8}}, "at_400_C": {"easiest direction": {"r²SCAN": -7.5, "PBEsol": -7.0, "RPBE": -5.9, "spread": 1.6}, "perfect crystal": {"r²SCAN": -16.3, "PBEsol": -15.0, "RPBE": -13.1, "spread": 3.2}}}}, "structures": {"of": "Ru in place of Mo, with one Mo vacancy, at the boundary, relaxed in r²SCAN", "cell_A": [[10.9146, 0.0, 0.0], [-4.5478, 9.2756, 0.0], [0.0, 0.0, 25.2111]], "boundary_at_z_A": 12.61, "symbols": "Mo Mo Mo Mo Mo Mo Mo Mo Mo Mo Mo Mo Mo Mo Mo Mo Mo Mo Mo Mo Mo Mo Mo Mo Mo Mo Mo Mo Mo Mo Mo Mo Mo Mo Mo Mo Mo Mo Mo Mo Mo Mo Mo Mo Mo Mo Mo Mo Mo Mo Mo Mo Mo Mo Mo Mo Mo Mo Mo Mo Mo Mo Mo Mo Mo Mo Mo Mo Mo Mo Mo Mo Mo Mo Mo Mo Mo Mo Mo Mo Mo Mo Mo Mo Mo Mo Mo Mo Mo Mo Mo Mo Mo Mo Mo Mo Mo Mo Mo Mo Mo Mo Mo Mo Mo Mo Mo Mo Mo Mo Mo Mo Mo Mo Mo Mo Mo Mo Mo Mo Mo Mo Mo Mo Mo Mo Mo Mo Mo Mo Mo Mo Mo Mo Mo Mo Mo Mo Mo Mo Mo Mo Mo Mo Mo Mo Mo Mo Mo Mo Mo Mo Mo Mo Mo Mo Mo Mo Ru", "lowest_form_A": [[1.45, 1.66, 0.62], [0.68, 4.21, 0.9], [2.59, 6.84, 1.72], [2.14, 2.2, 23.5], [1.14, 8.85, 24.31], [1.9, 6.3, 24.59], [4.18, 1.66, 0.62], [3.41, 4.21, 0.9], [5.32, 6.84, 1.72], [4.87, 2.2, 23.5], [3.86, 8.85, 24.31], [4.63, 6.3, 24.59], [6.9, 1.66, 0.62], [6.14, 4.21, 0.9], [8.05, 6.84, 1.72], [7.6, 2.2, 23.5], [6.59, 8.85, 24.31], [7.36, 6.3, 24.59], [9.63, 1.66, 0.62], [8.87, 4.21, 0.9], [10.78, 6.84, 1.72], [10.32, 2.2, 23.5], [9.32, 8.85, 24.31], [10.09, 6.3, 24.59], [1.55, 9.24, 2.35], [2.45, 2.51, 2.96], [1.59, 4.97, 3.47], [3.39, 7.47, 4.18], [1.56, 0.7, 4.79], [0.64, 3.2, 5.4], [2.48, 5.69, 6.0], [1.54, 8.2, 6.66], [2.48, 1.41, 7.27], [1.55, 3.91, 7.87], [0.64, 6.41, 8.48], [2.44, 8.92, 9.18], [0.65, 2.09, 9.68], [2.46, 4.63, 10.34], [1.47, 7.06, 10.9], [2.5, 0.46, 11.75], [2.21, 7.63, 13.21], [3.08, 5.08, 13.26], [1.14, 2.47, 14.27], [2.13, 0.09, 14.9], [1.22, 6.74, 15.5], [2.09, 4.28, 15.97], [0.27, 1.81, 16.74], [2.09, 8.57, 17.34], [3.01, 6.06, 17.94], [1.16, 3.58, 18.54], [2.09, 1.07, 19.22], [1.14, 7.86, 19.81], [2.06, 5.35, 20.41], [2.97, 2.85, 21.03], [1.17, 0.34, 21.74], [2.93, 7.16, 22.25], [1.12, 4.61, 22.87], [4.28, 9.24, 2.35], [5.18, 2.52, 2.96], [4.32, 4.97, 3.47], [6.11, 7.47, 4.18], [4.28, 0.7, 4.8], [3.36, 3.21, 5.41], [5.21, 5.69, 6.0], [4.27, 8.19, 6.67], [5.2, 1.42, 7.27], [4.27, 3.91, 7.9], [3.37, 6.41, 8.48], [5.17, 8.91, 9.17], [3.38, 2.11, 9.75], [5.12, 4.59, 10.47], [4.2, 7.04, 10.93], [5.14, 0.42, 11.76], [4.95, 7.67, 13.22], [5.77, 5.15, 13.21], [3.88, 2.5, 13.97], [4.83, 0.09, 14.87], [3.95, 6.74, 15.49], [4.78, 4.29, 15.94], [3.01, 1.82, 16.7], [4.82, 8.57, 17.36], [5.73, 6.07, 17.94], [3.89, 3.58, 18.53], [4.81, 1.07, 19.21], [3.87, 7.86, 19.81], [4.79, 5.35, 20.41], [5.7, 2.85, 21.03], [3.9, 0.34, 21.74], [5.66, 7.16, 22.25], [3.85, 4.61, 22.87], [7.01, 9.24, 2.35], [7.9, 2.52, 2.96], [7.05, 4.97, 3.47], [8.84, 7.47, 4.18], [7.01, 0.7, 4.8], [6.09, 3.2, 5.41], [7.93, 5.69, 6.0], [7.0, 8.2, 6.66], [7.92, 1.42, 7.28], [6.99, 3.91, 7.89], [6.08, 6.39, 8.5], [7.89, 8.91, 9.17], [6.06, 2.12, 9.76], [7.9, 4.62, 10.35], [6.92, 7.04, 10.92], [7.91, 0.42, 11.69], [7.03, 2.93, 12.03], [7.69, 7.65, 13.22], [8.49, 5.1, 13.45], [6.54, 2.45, 14.35], [7.57, 0.03, 14.93], [6.67, 6.76, 15.51], [7.52, 4.32, 16.02], [5.71, 1.81, 16.72], [7.55, 8.58, 17.35], [8.46, 6.07, 17.95], [6.61, 3.59, 18.54], [7.54, 1.07, 19.22], [6.6, 7.86, 19.81], [7.52, 5.35, 20.41], [8.43, 2.85, 21.03], [6.63, 0.34, 21.74], [8.39, 7.16, 22.26], [6.58, 4.61, 22.87], [9.74, 9.24, 2.34], [10.63, 2.52, 2.96], [9.78, 4.97, 3.47], [11.57, 7.48, 4.18], [9.74, 0.7, 4.8], [8.81, 3.2, 5.41], [10.66, 5.69, 5.99], [9.73, 8.2, 6.66], [10.65, 1.41, 7.25], [9.73, 3.91, 7.87], [8.81, 6.4, 8.48], [10.61, 8.92, 9.18], [8.83, 2.11, 9.7], [10.65, 4.65, 10.31], [9.64, 7.05, 10.9], [10.63, 0.4, 11.69], [9.9, 2.94, 11.99], [10.4, 7.62, 13.22], [11.2, 5.07, 13.44], [9.28, 2.45, 14.31], [10.31, 0.06, 14.93], [9.41, 6.78, 15.52], [10.26, 4.3, 16.02], [8.46, 1.8, 16.75], [10.28, 8.58, 17.34], [11.2, 6.06, 17.94], [9.34, 3.58, 18.55], [10.28, 1.07, 19.22], [9.33, 7.86, 19.8], [10.25, 5.35, 20.41], [11.16, 2.85, 21.03], [9.36, 0.34, 21.74], [11.12, 7.16, 22.25], [9.31, 4.61, 22.87], [1.7, 2.95, 11.94]], "top_of_the_easiest_route_A": [[1.45, 1.66, 0.62], [0.68, 4.21, 0.9], [2.59, 6.84, 1.72], [2.14, 2.2, 23.5], [1.14, 8.85, 24.31], [1.9, 6.3, 24.59], [4.18, 1.66, 0.62], [3.41, 4.21, 0.9], [5.32, 6.84, 1.72], [4.87, 2.2, 23.5], [3.86, 8.85, 24.31], [4.63, 6.3, 24.59], [6.9, 1.66, 0.62], [6.14, 4.21, 0.9], [8.05, 6.84, 1.72], [7.6, 2.2, 23.5], [6.59, 8.85, 24.31], [7.36, 6.3, 24.59], [9.63, 1.66, 0.62], [8.87, 4.21, 0.9], [10.78, 6.84, 1.72], [10.32, 2.2, 23.5], [9.32, 8.85, 24.31], [10.09, 6.3, 24.59], [1.58, 9.24, 2.34], [2.49, 2.52, 2.96], [1.64, 4.98, 3.47], [3.44, 7.49, 4.18], [1.63, 0.71, 4.8], [0.71, 3.22, 5.4], [2.57, 5.71, 5.99], [1.64, 8.22, 6.66], [2.58, 1.43, 7.28], [1.67, 3.93, 7.87], [0.77, 6.44, 8.46], [2.57, 8.96, 9.19], [0.78, 2.1, 9.72], [2.62, 4.66, 10.28], [1.65, 7.05, 10.84], [2.67, 0.54, 11.82], [2.04, 7.58, 13.18], [2.88, 5.07, 13.46], [0.96, 2.45, 14.29], [1.89, 0.05, 14.91], [1.02, 6.75, 15.44], [1.94, 4.28, 16.02], [0.13, 1.78, 16.76], [1.94, 8.55, 17.32], [2.88, 6.05, 17.93], [1.06, 3.56, 18.55], [1.99, 1.05, 19.22], [1.06, 7.84, 19.8], [1.99, 5.34, 20.42], [2.91, 2.84, 21.04], [1.12, 0.33, 21.74], [2.89, 7.15, 22.25], [1.09, 4.61, 22.87], [4.31, 9.25, 2.34], [5.22, 2.52, 2.96], [4.37, 4.98, 3.47], [6.17, 7.49, 4.18], [4.36, 0.72, 4.8], [3.44, 3.22, 5.4], [5.3, 5.71, 6.0], [4.38, 8.22, 6.68], [5.3, 1.43, 7.28], [4.4, 3.94, 7.86], [3.51, 6.45, 8.46], [5.32, 8.92, 9.22], [3.52, 2.13, 9.73], [5.35, 4.71, 10.3], [4.34, 7.1, 10.94], [5.32, 0.47, 12.0], [4.53, 3.04, 11.99], [4.93, 7.61, 13.26], [5.59, 5.03, 13.52], [3.69, 2.4, 14.27], [4.59, -0.06, 14.75], [3.79, 6.75, 15.51], [4.67, 4.28, 16.03], [2.86, 1.78, 16.72], [4.68, 8.54, 17.35], [5.62, 6.05, 17.95], [3.79, 3.56, 18.54], [4.72, 1.05, 19.21], [3.78, 7.84, 19.8], [4.71, 5.34, 20.41], [5.64, 2.83, 21.03], [3.85, 0.33, 21.74], [5.62, 7.15, 22.25], [3.82, 4.61, 22.86], [7.04, 9.25, 2.35], [7.95, 2.52, 2.96], [7.1, 4.98, 3.47], [8.9, 7.48, 4.18], [7.09, 0.72, 4.8], [6.17, 3.22, 5.41], [8.02, 5.71, 6.0], [7.1, 8.22, 6.68], [8.04, 1.43, 7.27], [7.13, 3.94, 7.88], [6.24, 6.45, 8.51], [8.03, 8.93, 9.25], [6.25, 2.13, 9.7], [8.09, 4.72, 10.34], [7.16, 7.13, 11.11], [8.06, 0.44, 11.78], [7.22, 2.98, 11.98], [8.32, 4.97, 13.49], [6.41, 2.39, 14.3], [7.39, -0.0, 14.87], [6.54, 6.73, 15.48], [7.39, 4.26, 16.06], [5.57, 1.75, 16.71], [7.41, 8.55, 17.36], [8.34, 6.05, 17.97], [6.51, 3.56, 18.55], [7.44, 1.05, 19.21], [6.52, 7.84, 19.81], [7.44, 5.34, 20.42], [8.37, 2.84, 21.04], [6.58, 0.33, 21.74], [8.35, 7.15, 22.26], [6.54, 4.61, 22.86], [9.77, 9.25, 2.34], [10.68, 2.52, 2.96], [9.82, 4.98, 3.47], [11.62, 7.49, 4.18], [9.82, 0.72, 4.8], [8.9, 3.22, 5.41], [10.75, 5.7, 6.0], [9.82, 8.22, 6.68], [10.78, 1.42, 7.27], [9.85, 3.94, 7.87], [8.95, 6.44, 8.51], [10.76, 8.94, 9.21], [8.99, 2.11, 9.71], [10.82, 4.66, 10.32], [9.93, 7.07, 10.96], [10.86, 0.39, 11.88], [9.95, 2.96, 12.01], [8.94, 7.62, 13.17], [11.0, 5.04, 13.47], [9.16, 2.42, 14.31], [10.14, 0.03, 14.93], [9.22, 6.72, 15.59], [10.13, 4.27, 16.05], [8.31, 1.76, 16.74], [10.14, 8.56, 17.33], [11.08, 6.05, 17.95], [9.24, 3.56, 18.56], [10.17, 1.05, 19.23], [9.25, 7.84, 19.81], [10.18, 5.34, 20.42], [11.1, 2.84, 21.04], [9.3, 0.33, 21.75], [11.08, 7.15, 22.25], [9.27, 4.61, 22.87], [1.77, 3.03, 12.01]]}, "run_times": ["search for forms and paths on the learned potential PET-MAD, 29 runs (127 to 161 atoms): 1 to 2,536 s each on 8 vCPUs (AMD EPYC, AMD EPYC 9755, AMD EPYC 9845).", "search for forms and paths on the learned potential PET-MAD, 2 runs (159 to 161 atoms): 1,585 to 4,943 s each on 16 vCPUs (AMD EPYC 9755, Intel Xeon Platinum 8488C).", "force constants on the learned potential PET-MAD, from which DFT's optimiser starts, 26 runs (159 to 161 atoms): 44 to 301 s each on 8 vCPUs (AMD EPYC 9755, AMD EPYC 9845).", "r²SCAN relaxations of forms, paths and saddles in the DFT code, 33 runs (159 to 161 atoms): 12 to 219 s each on one H100.", "r²SCAN single point, with a search for lower electronic states, in the DFT code, 23 runs (127 to 161 atoms): 34 to 52 s each on one H100.", "PBEsol stresses of the perfect crystal, for its lattice, in the DFT code (1 atoms): 5 s on 16 vCPUs (AMD EPYC).", "PBEsol single point, with a search for lower electronic states, in the DFT code, 12 runs (127 to 161 atoms): 23 to 39 s each on one H100.", "RPBE stresses of the perfect crystal, for its lattice, in the DFT code (1 atoms): 4 s on 16 vCPUs (AMD EPYC).", "RPBE single point, with a search for lower electronic states, in the DFT code, 12 runs (127 to 161 atoms): 18 to 28 s each on one H100.", "r²SCAN single point, with a search for lower electronic states, in the DFT code (160 atoms): 41 s on one H200.", "r²SCAN relaxations of forms, paths and saddles in the DFT code, 6 runs (127 to 128 atoms): 231 to 1,369 s each on 8 vCPUs (AMD EPYC 9755).", "r²SCAN single point, with a search for lower electronic states, in the DFT code (128 atoms): 265 s on 16 vCPUs (AMD EPYC).", "PBEsol single point, with a search for lower electronic states, in the DFT code (128 atoms): 26 s on one H200.", "RPBE single point, with a search for lower electronic states, in the DFT code (128 atoms): 15 s on one H200."]}